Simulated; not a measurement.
{"formula": "FeV2Se4", "space_group": "C2/m", "property": "orbital make-up of the electronic states", "method": {"name": "r²SCAN, with Löwdin's projections of the states", "program": "our DFT code", "known_error": "In our tests on 61 crystals, our DFT code and VASP agreed within 0.05 eV on a centre and 1 point on a share nine times in ten, but another choice of orbitals often changes a share by 10 to 60% of itself, and typically moves a centre by 0.1 eV, or by 0.3 for an early metal's d and 0.7 for a metal's p."}, "notes": ["Our DFT code projects the states on free atoms' orbitals, made orthogonal by Löwdin's method, and our own script averages over energy, so counts and shares are approximate.", "A shell's centre is the mean energy of the middle 80% of its filled states, over all its element's atoms, and its marks are the means around their 10% and 90% points. Its count includes its share of the bonds, so a formally empty shell has one too.", "Energies are from the Fermi level, and states are counted down to −12 eV, or −17 for V 3d and Se 4p. A shell may have gaps between its marks, so its centre is a mean and needn't be a level. Weight in a distant band can pull a mark far out, and the centre too.", "Densities of states are of both spins, and are converged to about 5%, except beside narrow peaks and in dips. Those at the Fermi level are averaged over about 0.1 eV, so beside a steep edge they take in its tail.", "The rest of the states lies in shells that aren't named, such as most elements' outer s, or in no orbital, as between the atoms. Most metals' empty p shells aren't projected on, so their neighbours' counts and shares take in part of that weight.", "These states are calculated without spin–orbit coupling, which would split Se 4p.", "The remaining notes are on the crystal's structure and ground state.", "r²SCAN can give a metal moments that are too large, or that the real one lacks, and can choose the wrong order."], "caution": "The crystal's structure or ground state is in some doubt; see the notes after the results.", "structure": {"cell": {"a": 13.112, "b": 3.661, "c": 6.394, "beta": 118.18}, "sites": [["Fe", "2a", 0, 0, 0], ["V", "4i", 0.2514, 0, 0.2862], ["Se", "4i", 0.1153, 0, 0.4535], ["Se", "4i", 0.366, 0, 0.0299]], "relaxed_in": "r²SCAN", "starting_structure": "a calculated one from the Materials Project"}, "values": {"filled_shells": {"Fe 3d": {"electrons_per_atom": 6.3, "centre_eV": -4.22, "lower_mark_eV": -5.6, "upper_mark_eV": -1.4}, "V 3d": {"electrons_per_atom": 3.8, "centre_eV": -1.96, "lower_mark_eV": -5.0, "upper_mark_eV": -0.5}, "Se 4p": {"electrons_per_atom": 4.7, "centre_eV": -3.61, "lower_mark_eV": -5.8, "upper_mark_eV": -1.5}}, "states_at_the_fermi_level_per_eV_per_atom": 0.19, "mean_states_per_eV_per_atom_in_ranges_from_the_fermi_level": {"−1.5 to 0 eV": 0.59, "−0.3 to 0 eV": 0.23, "0 to 0.3 eV": 0.46, "0 to 1.5 eV": 0.65}, "shares_at_the_fermi_level_percent": {"V 3d": 50, "Fe 3d": 26, "Se 4p": 21, "the rest": 3}, "states_at_the_fermi_level_per_eV_per_atom_of_its_element": {"Fe 3d": 0.34, "V 3d": 0.32, "Se 4p": 0.069}}, "ground_state": {"method": "r²SCAN", "program": "our DFT code", "energy_above_hull_meV_per_atom": 37, "magnetic_order": "antiferromagnetic"}, "notes_on_the_results": {"notes": ["Within 1.5 eV of the Fermi level the density of states, per eV and atom and averaged over about 0.1 eV, is highest (1.20) at +0.45 eV. It stays above half of that from +0.23 to +0.68 eV. Within 1.5 eV of the Fermi level it is lowest (0.17) at −0.05 eV.", "The remaining notes are on the crystal's structure and ground state.", "Another structure of this formula, one from the Materials Project in space group Cm, lies 12 meV per atom below the crystal.", "In its magnetic order, a distortion strains the crystal by up to 1.2% and shifts atoms by up to 0.05 Å, which is averaged out in the structure that is given.", "The ground state's bands, in r²SCAN, touch or overlap only slightly, and that functional can close a real gap."]}, "run_times": {"this_property": ["Our DFT code, r²SCAN single point with density of states (14 atoms, 210 k-points, 1,440-point k-mesh for the density of states, spin-polarised): 3.0 min on 16 vCPUs (AMD EPYC)."]}}